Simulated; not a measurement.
{"property": "core-level binding energies and their shifts (XPS)", "surface": "bare cubic TaN(100), distorted", "species": "WCl5 (tungsten pentachloride), adsorbed whole. Its W is bonded to 1 N and 2 Ta of the surface; 4 of its Cl are each bonded to 1 Ta of the surface.", "structure_from": "r²SCAN+rVV10 in our DFT code relaxed it, after a search with a learned potential. It's the lowest structure found in which the adsorbate stays whole, and its reactions, which may lead lower, weren't searched for. In that functional it lies at -7.23 eV from the clean slab and the free adsorbate.", "series": ["Core levels after adsorption of compounds of W on bare cubic TaN(100), distorted, changing the ligands", "Core levels after adsorption of the compounds MCl5 on bare cubic TaN(100), distorted, changing the central atom M"], "slab": "The slab was cut from the bulk crystal, with 3 atomic layers. The lowest is held at the bulk's places. The best arrangements from annealing with the learned potential PET-MAD-S were at most 0.01 eV lower in DFT. Here its cell has 48 Ta, 48 N, W and 5 Cl in all, on 1.54 nm², which makes 0.65 of the added species per nm². Real cubic TaN has vacancies. This perfect, thin slab distorts, which lifts one top N in four and lowers the energy by about 0.17 eV for each top Ta. That pattern is this cell's, not a measured one, and an adsorbate can change it. The clean face is metastable, as a rearranged form of a slab of 64 atoms lies about 0.9 eV lower in r²SCAN+rVV10.", "definition": "A binding energy is the energy that takes one electron out of that atom's core shell, with the other electrons relaxed and the nuclei held, as in the main line of an X-ray photoelectron spectrum (XPS). It counts from the Fermi level. For a shift from a gas, the clean face's work function is added. A shift is this line less the other, so that a positive one is a higher binding energy. Its initial-state part is the change in the depth of the shell's Kohn–Sham level without a hole, and its final-state part is the rest, which is negative where the hole is better screened. Satellites, multiplets and vibrations are left out.", "method": "Plane-wave PAW DFT in VASP 6.6.1, in r²SCAN, RPBE and PBEsol, all on that one structure, with a cutoff of 450 eV, real-space projectors, Gaussian smearing of 0.15 eV, a Γ-centred 3×3 mesh, and the Coulomb kernel cut off across the vacuum. The PAW files are Ta_pv, N_GW, W_sv_GW and Cl_GW. Each energy is the difference of two self-consistent total energies, with and without the hole (ΔSCF). The hole is spherical and has no spin, and the rest of the core is frozen. The runs have no spin. The electron goes to the Fermi level. Our own classical correction, for a charge and its mirror image with the calculated dipole, takes out the repulsion of the hole's periodic images. Charges are Bader's, from critic2, and count the hole's own. They're only a rough guide to a shift, since a hole makes its atom's basin swell, and the border between two atoms of one element moves easily. So a species' gain of Bader electrons overstates what the hole draws from the slab, most of all where its atom is bonded to the surface. A bond here is a distance within about 0.4 Å of the sum of two covalent radii.", "scale": "The calculation gives only differences, so each functional is made to match one measured line of each element, which no shift depends on: W 4f7/2 at 31.4 eV from the Fermi level in tungsten (as given by the X-Ray Data Booklet); Cl 2p3/2 at 207.39 eV in HCl gas (as given by Beach, 1985); Ta 4f7/2 at 21.6 eV from the Fermi level in tantalum (as given by the X-Ray Data Booklet); N 1s at 405.52 eV in NH3 gas (as given by Jana and Herbert, 2023).", "known_errors": "Our lab check was on faces of metals, clean and with atoms or small molecules. r²SCAN missed 19 measured shifts of the substrate's own top atoms by 0.07 eV on average, or 20% of their mean size (RPBE by 0.06 eV and PBEsol by 0.06 eV), and by 0.1 at most, and had the right sign in 15 of the 15 of 0.2 eV or more. It missed 34 binding energies by 0.20 eV on average, or 0.05% (RPBE by 0.26 eV and PBEsol by 0.27 eV), and by 0.7 at most. In a change of those from one species or surface to another it missed by 0.29 eV, or 23% of the changes' mean size. That met our own marks. It had no case like this one, with such a species on this sort of substrate, so these values' errors may be larger. A transition metal's own line in a compound is less sure: r²SCAN missed 6 measured shifts of Ti, Cr, Fe and Co between gases by 0.45 eV on average, or 18% (HSE06 by 0.30 eV). The scale of W and Ta is set in a metallic crystal, and carries over to other materials less well. On such scales r²SCAN's binding energies of gases were off from measurements by -0.1 to +0.1 eV for Sn, -1.2 to -0.3 eV for Ti, -1.1 to -0.3 eV for Cr, +0.3 to +0.4 eV for Fe and +0.2 to +0.9 eV for Co (at most 0.3%), and no other element was tested. A distance between such a line and another element's has that error too, and shifts between like compounds should be surer. On the molecules by which we chose the PAW files, r²SCAN's shifts differed on average from those of all-electron PySCF, whose whole core relaxes, by 0.07 eV for W (1%; 4 molecules; 0.03 eV in the final-state part alone), 0.09 eV for Cl (3%; 7 molecules; 0.03 eV in the final-state part alone), 0.19 eV for Ta (6%; 3 molecules; 0.07 eV in the final-state part alone) and 0.04 eV for N (1%; 8 molecules; 0.02 eV in the final-state part alone). In tests on Al, Cu or Ru, a line moved by 0.02 eV on average and 0.07 at most with the holes twice as far apart, at the same coverage (6 holes, in PBEsol); by 0.01 eV on average and 0.02 at most with a finer k-mesh (6 holes, in PBEsol); by 0.04 eV on average and 0.14 at most with a cutoff of 600 eV and exact projectors (6 holes, in r²SCAN). At the top of a tall species the holes' distance moved one by 0.11 eV. No thicker slab of a metal was tested. No shift of a surface species from a free molecule was checked against measurements, and such a one also has the error of the face's vacuum level. The lines are for this coverage, and include the field of the species in the other cells. In three PBEsol tests outside metals, a quarter of the coverage moved a line by 0.14 to 0.37 eV, or 14 to 27% of the species' change to the vacuum level. A line also depends on its structure: bonds 0.02 Å shorter moved one molecule's Hf 4f by 0.22 eV.", "substrate": {"about": "Its own lines are of a hole in a supercell of 128 atoms of the bulk crystal, at the slab's calculated lattice. The scales' crystals have lattices of their own, so even a pure metal's line can differ a little from the one that sets its scale.", "doubt": "Ta's levels in the clean slab's middle lie 0.8 eV higher than the bulk's, from the Fermi level in r²SCAN. So the slab is probably too thin, or too distorted, and its lines and shifts may be off by as much.", "binding_energy_eV": {"Ta 4f7/2": {"r²SCAN": 24.02, "RPBE": 23.92, "PBEsol": 23.89}, "N 1s": {"r²SCAN": 398.42, "RPBE": 398.45, "PBEsol": 398.64}}, "clean_face's_work_function_eV": {"r²SCAN": 3.28, "RPBE": 3.18, "PBEsol": 3.49}, "work_function_with_the_species_in_r²SCAN_eV": 4.68}, "lines": [{"line": "W 4f7/2", "atom": "W1", "which_is": "W in WCl5, bonded to 5 Cl, and to N and 2 Ta of the surface", "atoms_like_it_with_itself": 1, "bond_lengths_ang": {"Cl": [2.4, 2.42, 2.43, 2.51, 2.51], "surface N": [2.18], "surface Ta": [2.7, 2.7]}, "height_over_the_clean_face's_outermost_heavy_atom_ang": 1.5, "binding_energy_eV": {"r²SCAN": 31.98, "RPBE": 31.97, "PBEsol": 31.98}, "shifts": [{"from": "free WF6's W bonded to 6 F", "eV": {"r²SCAN": -10.61, "RPBE": -10.02, "PBEsol": -9.71}, "initial-state_part_in_r²SCAN_eV": -6.24, "final-state_part_in_r²SCAN_eV": -4.37}], "in_r²SCAN": {"bader_charge_without_and_with_the_hole_e": [1.46, 1.08], "species'_gain_of_bader_electrons_with_the_hole": 1.17, "correction_for_the_hole's_images_already_included_eV": 0.0}}, {"line": "Cl 2p3/2", "atom": "Cl2", "which_is": "Cl in WCl5, bonded to W, and to Ta of the surface", "atoms_like_it_with_itself": 2, "bond_lengths_ang": {"W": [2.51], "surface Ta": [2.46]}, "height_over_the_clean_face's_outermost_heavy_atom_ang": 1.8, "binding_energy_eV": {"r²SCAN": 199.21, "RPBE": 199.26, "PBEsol": 199.27}, "shifts": [{"from": "free HCl's Cl bonded to H", "eV": {"r²SCAN": -4.9, "RPBE": -4.94, "PBEsol": -4.63}, "initial-state_part_in_r²SCAN_eV": -1.07, "final-state_part_in_r²SCAN_eV": -3.83}], "in_r²SCAN": {"bader_charge_without_and_with_the_hole_e": [-0.6, -0.01], "species'_gain_of_bader_electrons_with_the_hole": 0.63, "correction_for_the_hole's_images_already_included_eV": -0.01}}, {"line": "Cl 2p3/2", "atom": "Cl3", "which_is": "Cl in WCl5, bonded to W, and to Ta of the surface", "atoms_like_it_with_itself": 2, "bond_lengths_ang": {"W": [2.43], "surface Ta": [2.41]}, "height_over_the_clean_face's_outermost_heavy_atom_ang": 1.9, "binding_energy_eV": {"r²SCAN": 199.46, "RPBE": 199.51, "PBEsol": 199.52}, "shifts": [{"from": "free HCl's Cl bonded to H", "eV": {"r²SCAN": -4.65, "RPBE": -4.7, "PBEsol": -4.38}, "initial-state_part_in_r²SCAN_eV": -0.63, "final-state_part_in_r²SCAN_eV": -4.02}], "in_r²SCAN": {"bader_charge_without_and_with_the_hole_e": [-0.56, -0.03], "species'_gain_of_bader_electrons_with_the_hole": 0.67, "correction_for_the_hole's_images_already_included_eV": -0.01}}, {"line": "Cl 2p3/2", "atom": "Cl4", "which_is": "Cl in WCl5, bonded to W", "atoms_like_it_with_itself": 1, "bond_lengths_ang": {"W": [2.4]}, "height_over_the_clean_face's_outermost_heavy_atom_ang": 3.9, "binding_energy_eV": {"r²SCAN": 197.64, "RPBE": 197.75, "PBEsol": 197.76}, "shifts": [{"from": "free HCl's Cl bonded to H", "eV": {"r²SCAN": -6.47, "RPBE": -6.46, "PBEsol": -6.14}, "initial-state_part_in_r²SCAN_eV": -3.01, "final-state_part_in_r²SCAN_eV": -3.46}], "in_r²SCAN": {"bader_charge_without_and_with_the_hole_e": [-0.61, 0.02], "species'_gain_of_bader_electrons_with_the_hole": 0.76, "correction_for_the_hole's_images_already_included_eV": -0.11}}, {"line": "Ta 4f7/2", "atom": "Ta5", "which_is": "surface Ta bonded to 5 N, and to Cl and W of the species", "atoms_like_it_with_itself": 2, "bond_lengths_ang": {"N": [2.21, 2.23, 2.24, 2.32, 2.33], "species Cl": [2.41], "species W": [2.7]}, "height_over_the_clean_face's_outermost_heavy_atom_ang": -0.4, "binding_energy_eV": {"r²SCAN": 24.06, "RPBE": 23.9, "PBEsol": 23.86}, "shifts": [{"from": "the substrate's own line", "eV": {"r²SCAN": 0.04, "RPBE": -0.02, "PBEsol": -0.03}, "initial-state_part_in_r²SCAN_eV": -0.11, "final-state_part_in_r²SCAN_eV": 0.15}], "in_r²SCAN": {"bader_charge_without_and_with_the_hole_e": [1.92, 1.43], "correction_for_the_hole's_images_already_included_eV": 0.0}}, {"line": "N 1s", "atom": "N6", "which_is": "surface N bonded to 5 Ta, and to W of the species", "atoms_like_it_with_itself": 1, "bond_lengths_ang": {"Ta": [2.23, 2.23, 2.25, 2.25, 2.28], "species W": [2.18]}, "height_over_the_clean_face's_outermost_heavy_atom_ang": -0.6, "binding_energy_eV": {"r²SCAN": 397.97, "RPBE": 398.04, "PBEsol": 398.24}, "shifts": [{"from": "the substrate's own line", "eV": {"r²SCAN": -0.45, "RPBE": -0.41, "PBEsol": -0.4}, "initial-state_part_in_r²SCAN_eV": -0.5, "final-state_part_in_r²SCAN_eV": 0.05}], "in_r²SCAN": {"bader_charge_without_and_with_the_hole_e": [-1.74, -1.45], "correction_for_the_hole's_images_already_included_eV": 0.0}}, {"line": "Ta 4f7/2", "atom": "Ta7", "which_is": "surface Ta bonded to 5 N, and to Cl of the species", "atoms_like_it_with_itself": 2, "bond_lengths_ang": {"N": [2.14, 2.21, 2.22, 2.25, 2.28], "species Cl": [2.46]}, "height_over_the_clean_face's_outermost_heavy_atom_ang": -0.7, "binding_energy_eV": {"r²SCAN": 24.04, "RPBE": 23.89, "PBEsol": 23.85}, "shifts": [{"from": "the substrate's own line", "eV": {"r²SCAN": 0.02, "RPBE": -0.03, "PBEsol": -0.04}, "initial-state_part_in_r²SCAN_eV": -0.09, "final-state_part_in_r²SCAN_eV": 0.11}], "in_r²SCAN": {"bader_charge_without_and_with_the_hole_e": [1.96, 1.46], "correction_for_the_hole's_images_already_included_eV": 0.0}}], "agreement_of_the_functionals": {"shifts_whose_sign_they_agree_on": 5, "shifts_whose_sign_they_disagree_on": 0, "other_shifts_within_0.1_eV_of_zero_in_one_or_more": 2, "their_mean_span": "0.29 eV, or 8% of the shifts' mean size"}, "clean_face's_top_atoms'_binding_energies_in_r²SCAN_eV": ["N bonded to 5 Ta, 0.0 Å deep: 397.65", "Ta bonded to 5 N, 0.7 Å deep: 23.85", "N bonded to 5 Ta, 0.6 Å deep: 397.33"], "structure": {"about": "In Å, with z along the outward normal. The atoms with lines are numbered, and the rest of the species and the slab's nearest atoms follow.", "cell_ang": [[12.409, 0.0, 0.0], [0.0, 12.409, 0.0], [0.0, 0.0, 19.0]], "atoms": ["W1 0.00 0.00 0.00", "Cl2 1.87 -1.66 0.23", "Cl3 -1.71 -1.68 0.38", "Cl4 0.15 0.00 2.39", "Ta5 -1.16 -1.46 -1.96", "N6 0.52 0.00 -2.12", "Ta7 1.99 -1.69 -2.22", "Cl -1.71 1.68 0.38", "Cl 1.87 1.65 0.24", "N 3.50 -3.19 -2.03", "N 1.90 -1.35 -4.41", "N 0.31 -3.11 -1.99", "Ta -1.16 1.46 -1.96", "N -2.84 0.00 -2.16", "Ta 1.99 1.69 -2.22", "Ta 0.17 0.00 -4.37", "N 3.52 0.00 -2.14", "N -2.76 -3.13 -2.15", "N -1.18 -1.72 -4.27", "Ta 3.29 -3.06 -4.27", "Ta 0.53 -3.09 -4.24", "N 1.90 1.35 -4.41", "Ta 1.80 -4.76 -2.23", "N 0.31 3.11 -1.99", "Ta -2.54 0.00 -4.31", "N -2.76 3.13 -2.14", "Ta 3.64 0.00 -4.28", "Ta 5.16 -1.63 -2.24", "N 3.50 3.19 -2.04", "N -1.19 1.72 -4.27", "Ta -4.40 -1.66 -2.24", "Ta -1.04 -4.78 -2.22", "Ta -2.87 -3.09 -4.35"]}, "run_times": ["the ground state of a slab in VASP, in PBEsol and then RPBE and then r²SCAN (102 atoms): 2,357 s on 16 vCPUs (AMD EPYC).", "a core hole of a slab in VASP, in PBEsol and then RPBE and then r²SCAN, 7 runs (102 atoms): 1,708 to 3,073 s each on 16 vCPUs (AMD EPYC, Intel Xeon)."]}